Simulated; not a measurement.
{"material": "amorphous SiO₂/largely crystalline HfO₂ with an oxide layer of 50% Ge and 50% Zr", "family": "dipole layers between amorphous silica and largely crystalline hafnia", "design": {"dopant": "Ge", "codopant": "Zr", "share": 50}, "added_cations_1e14_per_cm2": {"Ge": 3.63, "Zr": 3.63}, "method": "Learned potentials made this structure. NEP89 quenched the two films, and PET-MAD relaxed them, and then, with every mass set to 25 u, melted the middle of the stack at 5000 K, held it at 3200 K for 4.5 ps, cooled it to 1400 K in 9 ps and then to 100 K, and relaxed it. r²SCAN at 500 eV (PAW, Γ point, dipole correction) then relaxed it for up to 12 steps, towards 0.12 eV/Å. Atoms tagged 0 stayed where the potentials put them, and those tagged 2 moved as one body. The undoped stacks' and crystalline oxides' values were calculated beforehand in the DFT code, with the same PAW files. A threshold shift is the vacuum step of a blank, which is the same stack with a layer of HfO₂, less this stack's.", "check_against_measurements": "This method missed its check: for six elements, differences between mean shifts were 0.32 V off, where 0.25 was allowed and predicting no change gives 0.44. That supports a large change's direction, and not its size. The other quantities are unchecked. No measured shift was compared for Ge. No measured shift was compared for Zr.", "limits": "There is no silicon channel, gate metal or fixed charge, and the layer was put at the interface by hand. The potentials have no explicit long-range electrostatics. PET-MAD's energies favour large dipoles more than r²SCAN's do, so it probably exaggerates differences between layers. The slab's free faces can set its gap. The melt's height is fixed by an assumed volume for each oxide, which the added thickness mostly repeats.", "note": "This is one small glass. Its step scatters from glass to glass by 0.6 to 1.2 V, depending on the layer, so only the mean of many is a prediction. A state's shares are as the DFT code divides it among the atoms, and another division would give other shares.", "zero_of_the_shifts": "The blank only adds HfO₂ to HfO₂, which should shift nothing, yet its vacuum step lies 0.26 ± 0.05 V from that of the stack with no layer, for an unknown cause. So the zero of these shifts is unsure by about that much, and those from the blank were mostly more negative than the measured ones. This layer's mean shift is negative from the blank and positive from the stack with no layer, so the calculation doesn't show which way it moves a threshold.", "threshold_shift_of_all_cells_V": {"mean": -0.046, "standard_error": 0.062, "cells": 127, "mean_from_the_stack_with_no_layer": 0.218}, "r2SCAN": {"vacuum_step_hafnia_less_silica_eV": -1.236, "slab_gap_eV": 3.959, "highest_filled_state_shares": {"Si": 0.0, "O": 0.95, "Hf": 0.03, "Zr": 0.01, "Ge": 0.01}, "lowest_empty_state_shares": {"Si": 0.0, "O": 0.45, "Hf": 0.22, "Zr": 0.15, "Ge": 0.17}, "threshold_shift_V": -0.365, "largest_force_left_eV_per_angstrom": 0.065, "dopants": {"Ge": {"effective_coordination_number": 4.17, "oxygen_bond_angstrom": 1.781, "share_of_its_oxygens_on_Si": 0.18, "share_of_its_oxygens_on_Hf": 0.76}, "Zr": {"effective_coordination_number": 5.95, "oxygen_bond_angstrom": 2.106, "share_of_its_oxygens_on_Si": 0.32, "share_of_its_oxygens_on_Hf": 0.76}}, "Si_O_Si_bridges": 42, "oxygens_on_one_Si": 12, "O_O_bonds": 0}, "structure_from_the_learned_potentials": {"cell_angstrom": [10.5, 10.5, 29.0], "elements": "Si Si Si Si O Si O O O O O O O O Si O Si O O O O Si Si O Si O Si Si O Si O Si O O Si O O Si Si O Si O O O Si O Si O O O O O O O O Si O O O Si O O O O O O Si O O O Si O O O O Hf Hf Hf O O Hf O Hf O Hf O O Hf O O Hf Hf O O Hf Hf O O Hf Hf O O O O Hf O O Hf O Hf O O Hf O O O O O O O Hf O O O O Hf Hf O O O O O Hf Hf O O O O O O O O Hf Hf O O O O O O O O Zr O Zr Zr O O O O Ge Ge O Ge O O Ge Zr", "tags": "101101010100101010011001100100000010100100011100110111110010110101011110122222222111122111122121111111221112212121212212111211212211122212122222111111111111111111111111", "positions_angstrom": [[7.29, 9.886, 10.45], [0.029, 0.477, 6.17], [8.785, 4.775, 12.882], [2.06, 2.05, 9.997], [0.359, 4.674, 5.531], [9.592, 2.738, 10.938], [9.82, 3.483, 7.553], [9.09, 1.695, 12.042], [0.684, 6.24, 7.741], [7.15, 0.044, 11.928], [0.181, 1.954, 5.519], [3.672, 9.9, 7.823], [2.267, 7.218, 9.818], [10.15, 7.222, 5.542], [4.427, 3.813, 9.475], [7.643, 7.976, 5.62], [0.874, 7.422, 8.943], [6.54, 6.491, 7.418], [8.519, 3.264, 5.25], [6.087, 10.312, 9.402], [0.506, 6.702, 14.817], [5.299, 6.483, 8.43], [2.772, 0.63, 7.221], [6.918, 5.43, 10.902], [8.23, 0.698, 13.007], [7.267, 3.893, 7.473], [9.726, 9.904, 8.691], [4.109, 8.96, 14.349], [4.418, 3.445, 7.922], [9.18, 8.419, 6.047], [9.658, 9.838, 5.371], [4.358, 3.107, 6.351], [4.987, 6.878, 5.339], [2.139, 1.494, 8.449], [1.974, 6.786, 14.206], [1.559, 10.446, 6.379], [1.705, 9.052, 11.756], [0.732, 6.16, 6.111], [6.57, 6.749, 5.83], [5.219, 7.98, 8.95], [3.713, 6.039, 6.002], [9.44, 8.628, 7.666], [3.912, 6.239, 7.606], [7.316, 3.912, 12.914], [4.694, 9.479, 9.082], [7.494, 8.291, 10.486], [8.556, 4.02, 8.428], [9.779, 0.637, 7.615], [3.896, 9.911, 13.023], [1.826, 6.6, 12.548], [2.232, 6.563, 5.609], [2.558, 1.05, 11.201], [4.924, 5.367, 9.566], [0.04, 7.159, 10.447], [8.514, 3.057, 9.753], [1.525, 7.512, 11.278], [7.074, 5.351, 5.18], [8.817, 5.601, 8.75], [2.965, 5.663, 14.76], [9.993, 3.36, 5.942], [0.505, 2.337, 10.288], [5.54, 3.053, 10.415], [3.708, 4.437, 5.654], [0.689, 9.123, 9.03], [3.584, 1.677, 6.262], [4.588, 4.302, 12.626], [7.146, 3.866, 5.848], [2.951, 3.415, 10.043], [3.889, 9.517, 10.455], [8.752, 10.37, 9.845], [2.996, 10.052, 11.657], [5.812, 2.971, 5.618], [10.422, 1.556, 15.475], [0.736, 6.646, 23.768], [7.739, 6.646, 23.76], [4.239, 0.027, 22.29], [5.988, 2.692, 23.39], [7.738, 0.029, 22.292], [5.988, 4.162, 21.998], [9.49, 6.691, 21.805], [9.487, 2.691, 23.397], [7.419, 2.452, 19.722], [5.98, 1.056, 19.66], [9.655, 3.233, 18.926], [0.837, 9.516, 18.183], [5.989, 6.69, 21.805], [9.489, 4.162, 22.006], [2.609, 1.445, 19.537], [0.553, 8.155, 19.662], [4.158, 5.52, 20.243], [9.433, 10.328, 15.702], [7.739, 5.277, 22.287], [7.734, 3.839, 23.818], [7.102, 2.339, 16.991], [0.739, 5.279, 22.293], [7.634, 3.96, 18.495], [8.105, 4.605, 16.69], [7.533, 10.026, 16.093], [4.044, 4.053, 14.485], [6.107, 0.786, 16.057], [9.172, 10.112, 13.717], [2.626, 10.488, 18.056], [2.485, 1.442, 21.808], [2.487, 9.415, 22.006], [9.288, 1.316, 19.623], [0.767, 0.533, 20.031], [2.821, 5.338, 18.153], [0.736, 0.029, 22.293], [5.99, 1.439, 21.807], [6.035, 6.742, 19.471], [2.484, 6.693, 21.809], [9.1, 4.459, 14.431], [4.238, 5.278, 22.289], [5.741, 4.892, 18.474], [4.24, 6.644, 23.763], [5.328, 2.59, 15.134], [9.487, 9.414, 22.001], [4.239, 3.837, 23.816], [4.172, 0.28, 20.233], [5.989, 9.411, 22.001], [9.572, 5.92, 15.909], [7.728, 0.072, 20.179], [1.645, 2.404, 17.645], [0.738, 1.397, 23.768], [7.917, 7.03, 15.573], [9.43, 6.9, 19.684], [2.488, 2.691, 23.393], [7.699, 7.778, 19.279], [7.737, 9.088, 23.818], [0.735, 9.089, 23.819], [7.833, 5.37, 20.051], [2.378, 3.434, 19.687], [2.473, 6.874, 19.586], [2.487, 7.942, 23.394], [4.239, 9.086, 23.817], [0.738, 3.839, 23.82], [5.544, 0.089, 17.932], [7.738, 1.396, 23.767], [0.798, 5.589, 20.118], [4.237, 1.395, 23.762], [2.488, 4.164, 22.004], [9.488, 1.442, 21.811], [5.988, 7.94, 23.39], [9.487, 7.94, 23.391], [2.685, 8.22, 14.553], [7.506, 1.519, 14.26], [9.684, 0.296, 17.98], [5.507, 7.438, 17.18], [4.45, 9.9, 15.662], [4.564, 2.537, 19.001], [9.962, 6.035, 17.952], [4.389, 7.965, 19.504], [7.232, 3.499, 15.206], [5.813, 5.168, 15.215], [4.144, 9.029, 17.707], [8.43, 6.581, 10.551], [0.109, 8.954, 16.454], [8.77, 6.328, 12.54], [5.339, 7.87, 14.343], [9.764, 4.145, 11.75], [6.031, 4.183, 11.681], [3.999, 4.223, 19.008], [2.497, 2.831, 14.863], [1.154, 2.659, 15.937], [0.49, 4.278, 16.368], [2.381, 7.992, 17.893], [6.183, 6.906, 15.598], [0.863, 4.254, 18.412]]}, "structure_after_r2SCAN": {"cell_angstrom": [10.5, 10.5, 29.0], "elements": "Si Si Si Si O Si O O O O O O O O Si O Si O O O O Si Si O Si O Si Si O Si O Si O O Si O O Si Si O Si O O O Si O Si O O O O O O O O Si O O O Si O O O O O O Si O O O Si O O O O Hf Hf Hf O O Hf O Hf O Hf O O Hf O O Hf Hf O O Hf Hf O O Hf Hf O O O O Hf O O Hf O Hf O O Hf O O O O O O O Hf O O O O Hf Hf O O O O O Hf Hf O O O O O O O O Hf Hf O O O O O O O O Zr O Zr Zr O O O O Ge Ge O Ge O O Ge Zr", "tags": "101101010100101010011001100100000010100100011100110111110010110101011110122222222111122111122121111111221112212121212212111211212211122212122222111111111111111111111111", "positions_angstrom": [[7.269, 9.93, 10.393], [0.029, 0.477, 6.17], [8.746, 4.816, 12.784], [2.021, 2.078, 9.971], [0.359, 4.674, 5.531], [9.565, 2.763, 10.899], [9.82, 3.483, 7.553], [9.079, 1.736, 12.016], [0.684, 6.24, 7.741], [7.076, 0.131, 11.84], [0.181, 1.954, 5.519], [3.672, 9.9, 7.823], [2.295, 7.244, 9.773], [10.15, 7.222, 5.542], [4.385, 3.825, 9.464], [7.643, 7.976, 5.62], [0.892, 7.43, 8.921], [6.54, 6.491, 7.418], [8.519, 3.264, 5.25], [6.09, 10.335, 9.316], [0.454, 6.729, 14.658], [5.299, 6.483, 8.43], [2.772, 0.63, 7.221], [6.911, 5.503, 10.802], [8.17, 0.738, 12.923], [7.267, 3.893, 7.473], [9.726, 9.904, 8.691], [4.051, 8.99, 14.25], [4.418, 3.445, 7.922], [9.18, 8.419, 6.047], [9.658, 9.838, 5.371], [4.358, 3.107, 6.351], [4.987, 6.878, 5.339], [2.139, 1.494, 8.449], [1.951, 6.811, 14.136], [1.559, 10.446, 6.379], [1.696, 9.059, 11.701], [0.732, 6.16, 6.111], [6.57, 6.749, 5.83], [5.208, 7.978, 8.955], [3.713, 6.039, 6.002], [9.44, 8.628, 7.666], [3.912, 6.239, 7.606], [7.272, 3.968, 12.8], [4.7, 9.485, 9.06], [7.465, 8.339, 10.45], [8.556, 4.02, 8.428], [9.779, 0.637, 7.615], [3.853, 9.98, 12.966], [1.892, 6.592, 12.478], [2.232, 6.563, 5.609], [2.498, 1.076, 11.171], [4.874, 5.379, 9.573], [0.068, 7.152, 10.417], [8.466, 3.048, 9.733], [1.553, 7.515, 11.23], [7.074, 5.351, 5.18], [8.817, 5.601, 8.75], [2.93, 5.714, 14.754], [9.993, 3.36, 5.942], [0.466, 2.365, 10.233], [5.505, 3.073, 10.394], [3.708, 4.437, 5.654], [0.69, 9.128, 9.011], [3.584, 1.677, 6.262], [4.542, 4.452, 12.514], [7.146, 3.866, 5.848], [2.904, 3.443, 10.019], [3.902, 9.571, 10.43], [8.754, 10.393, 9.834], [2.963, 10.087, 11.603], [5.812, 2.971, 5.618], [10.365, 1.553, 15.283], [0.638, 6.672, 23.564], [7.641, 6.671, 23.557], [4.14, 0.052, 22.086], [5.89, 2.717, 23.187], [7.64, 0.054, 22.088], [5.89, 4.188, 21.794], [9.392, 6.716, 21.601], [9.389, 2.716, 23.194], [7.34, 2.49, 19.566], [5.894, 1.107, 19.48], [9.572, 3.253, 18.739], [0.757, 9.548, 18.019], [5.891, 6.715, 21.601], [9.391, 4.188, 21.803], [2.521, 1.486, 19.337], [0.441, 8.191, 19.491], [4.066, 5.535, 20.042], [9.346, 10.337, 15.581], [7.641, 5.302, 22.084], [7.636, 3.864, 23.614], [7.01, 2.39, 16.854], [0.64, 5.304, 22.09], [7.555, 3.985, 18.329], [8.037, 4.662, 16.543], [7.432, 10.058, 15.943], [3.977, 4.111, 14.352], [6.026, 0.832, 15.896], [9.076, 10.106, 13.599], [2.534, 10.538, 17.858], [2.387, 1.468, 21.604], [2.389, 9.44, 21.803], [9.196, 1.349, 19.431], [0.678, 0.554, 19.83], [2.728, 5.386, 17.948], [0.638, 0.054, 22.09], [5.892, 1.465, 21.604], [5.948, 6.765, 19.263], [2.386, 6.719, 21.606], [9.046, 4.479, 14.323], [4.14, 5.303, 22.085], [5.652, 4.91, 18.277], [4.142, 6.669, 23.56], [5.255, 2.649, 14.978], [9.389, 9.439, 21.798], [4.141, 3.862, 23.612], [4.078, 0.303, 20.021], [5.891, 9.437, 21.797], [9.508, 5.984, 15.756], [7.636, 0.105, 19.97], [1.574, 2.444, 17.435], [0.639, 1.422, 23.565], [7.845, 7.081, 15.417], [9.338, 6.93, 19.496], [2.39, 2.716, 23.19], [7.608, 7.806, 19.093], [7.638, 9.113, 23.614], [0.637, 9.114, 23.615], [7.738, 5.405, 19.86], [2.294, 3.473, 19.481], [2.376, 6.893, 19.401], [2.389, 7.967, 23.191], [4.141, 9.111, 23.614], [0.64, 3.865, 23.617], [5.476, 0.138, 17.765], [7.64, 1.422, 23.563], [0.704, 5.61, 19.927], [4.139, 1.42, 23.559], [2.39, 4.189, 21.801], [9.389, 1.468, 21.607], [5.89, 7.965, 23.187], [9.389, 7.966, 23.187], [2.627, 8.262, 14.468], [7.443, 1.562, 14.164], [9.602, 0.345, 17.779], [5.431, 7.48, 17.045], [4.392, 9.923, 15.557], [4.471, 2.573, 18.8], [9.91, 6.072, 17.774], [4.302, 7.979, 19.354], [7.16, 3.562, 15.075], [5.748, 5.216, 15.087], [4.07, 9.092, 17.601], [8.437, 6.644, 10.497], [-0.004, 8.932, 16.317], [8.749, 6.375, 12.477], [5.272, 7.899, 14.199], [9.743, 4.191, 11.669], [5.99, 4.281, 11.585], [3.907, 4.263, 18.787], [2.409, 2.894, 14.657], [1.071, 2.689, 15.731], [0.398, 4.299, 16.181], [2.305, 8.053, 17.752], [6.113, 6.954, 15.465], [0.77, 4.274, 18.213]]}, "run_times": ["melt and quench of 2 cells with the learned potential PET-MAD, 64 runs (168 atoms): 2,109 to 6,136 s each on 4 vCPUs (AMD EPYC, Intel Xeon).", "r²SCAN relaxation, 128 runs (168 atoms): 109 to 1,569 s each on 16 vCPUs (AMD EPYC, Intel Xeon).", "HSE06 single point, 4 runs (168 atoms): 424 to 1,477 s each on 16 vCPUs (AMD EPYC, Intel Xeon)."]}